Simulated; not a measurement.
{"formula": "CuPN2", "space_group": "I-42d", "property": "Seebeck coefficient against doping and temperature", "of": {"carriers": "holes"}, "method": {"name": "Boltzmann equation at a constant relaxation time, on r²SCAN's bands with spin–orbit coupling", "program": "The DFT code and BoltzTraP2 26.3.1", "known_error": "In our only tests with gaps over 1 eV in r²SCAN, on three oxides and TiCoSb, whose gaps reach 2.2 eV, it fell short of all 14 measured coefficients, typically by a third."}, "notes": ["BoltzTraP2 interpolated the bands from 155 k-points that symmetry leaves distinct, and misses further points near the edges by about 1 meV.", "Each mass is that of one parabolic band with as many holes and the same conductivity or Seebeck coefficient.", "The values without an axis are for grains of all orientations side by side.", "While one sign of carrier conducts, the coefficient depends on how the relaxation time changes with energy, and not on its length. The second set of values has scattering in proportion to the density of states, which in doped crystals missed measurements by more, nearly always falling short, and sometimes had the wrong sign.", "Doping only moves the Fermi level in the static crystal's bands, which is crude at 10²¹ per cm³. Phonon drag and polarons are left out, and whether the crystal can be so doped or so heated isn't calculated.", "The remaining notes are on the crystal's structure and ground state.", "The gap in r²SCAN is typically 20 to 30% too narrow, by our tests."], "caution": "Some of these results are doubtful; see the notes after them.", "values": {"net_doping_per_cm3": [1e+18, 1e+19, 1e+20, 1e+21], "seebeck_coefficient_microvolt_per_K": {"300 K": [784, 585, 389, 203], "600 K": [868, 670, 472, 275], "900 K": [904, 705, 507, 309]}, "seebeck_coefficient_with_scattering_by_density_of_states_microvolt_per_K": {"300 K": [686, 488, 292, 112], "600 K": [805, 606, 408, 215], "900 K": [869, 671, 472, 277]}, "seebeck_coefficient_by_axis_microvolt_per_K": {"a": {"300 K": [784, 586, 389, 202], "600 K": [866, 668, 470, 273], "900 K": [901, 702, 504, 306]}, "c": {"300 K": [782, 584, 388, 205], "600 K": [875, 677, 479, 283], "900 K": [914, 716, 517, 320]}}, "conductivity_over_relaxation_time_1e18_per_ohm_m_s": {"300 K": [0.0062, 0.062, 0.61, 5.4], "600 K": [0.0033, 0.033, 0.33, 3.1], "900 K": [0.0022, 0.022, 0.22, 2.2]}, "conductivity_over_relaxation_time_by_axis_1e18_per_ohm_m_s": {"a": {"300 K": [0.0074, 0.074, 0.73, 6.5], "600 K": [0.0039, 0.039, 0.39, 3.7], "900 K": [0.0026, 0.026, 0.26, 2.5]}, "c": {"300 K": [0.0039, 0.039, 0.38, 3.4], "600 K": [0.0021, 0.021, 0.21, 2.0], "900 K": [0.0015, 0.015, 0.15, 1.5]}}, "fermi_level_below_the_valence_band_top_eV": {"300 K": [-0.17, -0.11, -0.05, 0.01], "600 K": [-0.42, -0.3, -0.18, -0.06], "900 K": [-0.68, -0.51, -0.33, -0.15]}, "conductivity_mass_in_electron_masses": {"300 K": [4.5, 4.5, 4.6, 5.2], "600 K": [8.5, 8.5, 8.6, 9.0], "900 K": [13, 13, 13, 13]}, "seebeck_mass_in_electron_masses": {"300 K": [9.5, 9.5, 9.5, 9.8], "600 K": [9.1, 9.1, 9.1, 9.0], "900 K": [8.0, 8.0, 8.0, 7.9]}, "highest_power_factor_over_relaxation_time_1e10_W_per_m_K2_s": {"300 K": 22, "600 K": 24, "900 K": 21}, "doping_at_that_power_factor_per_cm3": {"300 K": 1e+21, "600 K": 1e+21, "900 K": 1e+21}, "seebeck_coefficient_at_that_power_factor_microvolt_per_K": {"300 K": 203, "600 K": 275, "900 K": 309}, "gap_of_these_bands_eV": 2.12}, "structure": {"cell": {"a": 4.461, "c": 7.692}, "sites": [["Cu", "4a", 0, 0, 0], ["P", "4b", 0, 0, 0.5], ["N", "8d", 0.3341, 0.25, 0.125]], "relaxed_in": "r²SCAN", "starting_structure": "a calculated one from the Materials Project"}, "ground_state": {"method": "r²SCAN", "program": "dft", "energy_above_hull_meV_per_atom": 16, "magnetic_order": "none"}, "notes_on_the_results": {"notes": ["The bands have a gap of 2.12 eV, against a gap of 2.13 eV without spin–orbit coupling.", "Within 0.3 eV of their top, the valence bands have maxima at a point near k = (0.66, 0, 0.01) (4 valleys) and at a point near k = (0.44, 0.44, 0) (4 valleys, with one spin, 0.02 eV lower). Here k is in the reciprocal axes of the conventional cell. Valleys with a barrier of under 15 meV between them count as one. Where the coupling parts the spins, a valley that is named for a point may lie beside it.", "The highest power factor is sought among the dopings of 10¹⁷ to 10²¹ per cm³ that give the coefficient the carriers' own sign, and leave the Fermi level within 0.5 eV of the gap. At 300, 600 and 900 K it is still rising at one of those limits."]}, "run_times": {"this_property": ["r²SCAN+SOC single point with band energies, 2 runs (8 atoms, 5×5×5 k-mesh): 12 s (bands at 110 k-points) and 13 s (bands at 66 k-points) on 16 vCPUs (AMD EPYC).", "r²SCAN+SOC single point with band energies (8 atoms, 5×5×5 k-mesh, bands at 19 k-points): 32 s on 4 vCPUs (AMD EPYC).", "BoltzTraP2, band interpolation and Boltzmann transport (8 atoms, 16 bands, 155 irreducible k-points): 11 s on 4 vCPUs (AMD EPYC).", "BoltzTraP2, band interpolation and search for valleys (8 atoms, 16 bands, 155 irreducible k-points): 4 s on 4 vCPUs (AMD EPYC).", "Together these used 9.8 vCPU-minutes."]}}